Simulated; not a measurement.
{"formula": "Bi2O3", "space_group": "Pccn", "property": "point defect", "of": {"defect": "interstitial O"}, "method": {"name": "r²SCAN supercell at one k-point, searched from several starting structures in PBEsol, relaxed in VASP, given its energies by single points in our DFT code, corrected for its size, and set against HSE06's band edges", "program": "VASP 6.6.1 for the supercells' structures, with our DFT code for their energies, our DFT code for the band edges and the permittivity, and pydefect 0.10.1 for the correction", "known_error": "This sort of defect wasn't checked systematically, but donors' levels deeper than 0.1 eV were 0.4 eV from measured ones on average, and anion vacancies' 0.6 eV; formation energies were 0.5 eV off for Schottky and Frenkel pairs, nearly all in halides, and a like calculation of neutral oxygen vacancies was 0.8 eV off. All those tests but the oxygen vacancies' had VASP's energies for the supercells, and not our DFT code's. The cells weren't relaxed again in our DFT code, which would usually change the energies only slightly."}, "notes": ["Charges from +2 to −2 were calculated, in a supercell of 80 atoms whose images lie 11.2 Å apart. There, at one mean-value k-point, away from Γ, VASP relaxed 20 defect structures with PBEsol, and then, with r²SCAN, the best at each charge that the defect held. A relaxation stops, often at its first step in the second functional, once it is predicted to gain under 4 meV more in the first or 8 meV in the second, and that gain is counted. One that runs out of steps may have up to 50 meV left. The size correction (after Kumagai and Oba) uses a static permittivity of 15 to 63 by axis.", "Only its likeliest places were calculated, so a lower one may have been missed. Only the nearest neighbours are listed, so longer bonds may be left out. In such a compound of Bi, HSE06's gap may be too wide as well as too narrow, and the levels' depths err with it. The edges' error also passes into the formation energies of charged states, and of those with a shallow or localised carrier."], "caution": "Some of these results are doubtful; see the notes after them.", "structure": {"cell": {"a": 5.118, "b": 12.689, "c": 5.602}, "sites": [["Bi", "8e", 0.0418, 0.1261, 0.1823], ["O", "4c", 0.25, 0.25, 0.4902], ["O", "8e", 0.1256, 0.0575, 0.8343]], "relaxed_in": "r²SCAN", "starting_structure": "a measured one from the Crystallography Open Database"}, "values": {"host_band_gap_eV": 3.27, "stable_charges": [2, 0, -2], "further_charges_may_be_stable": true, "transition_levels": [{"charges": "+2/0", "above_valence_band_eV": 0.64, "below_conduction_band_eV": 2.64}, {"charges": "0/-2", "above_valence_band_eV": 1.36, "below_conduction_band_eV": 1.91}], "formation_energy_with_fermi_level_at_valence_band_top_eV": {"+2": 0.56, "+1": 1.24, "0": 1.84, "-2": 4.57}, "formation_energy_with_fermi_level_in_mid_gap_eV": 1.3, "growth_for_these_energies": {"favours_the_defect": "most", "chemical_potentials_from_elements_at_0_K_eV": {"O": -1.1}, "in_equilibrium_with": ["O₂ gas at 1000 K and 1 bar"]}, "opposite_growth": {"chemical_potentials_from_elements_at_0_K_eV": {"O": -2.13}, "in_equilibrium_with": ["elemental Bi"], "adds_to_formation_energy_eV": 1.03}}, "ground_state": {"method": "r²SCAN", "program": "our DFT code", "energy_above_hull_meV_per_atom": 0, "magnetic_order": "none"}, "notes_on_the_results": {"notes": ["Aligned by the mean electrostatic potential, HSE06's valence-band top lies 0.44 eV below r²SCAN's, and its conduction-band bottom 0.17 eV above r²SCAN's, whose gap is 2.67 eV with the supercell's settings. These values leave out spin–orbit coupling, which narrows the ground state's gap by 0.09 eV. Unless it is said below, a deep level stays put while those edges move, so its depth changes by that edge's shift.", "The formation energies and levels are from single points in our DFT code with r²SCAN, at the same k-point, on the structures that VASP relaxed: the perfect cell's and the defect's at charges of +2, +1, 0, −1 and −2, and also as the trapped hole distorts it. The elements' energies are our DFT code's too, as the chemical potentials are. The structures, the spins, the orbitals that decide which states count and the relaxation that follows a capture are VASP's. So are r²SCAN's own gap and band edges above.", "The level (+2/0) takes more than one electron at once, but there the charge +1 lies 0.04 eV higher, so near that a negative U isn't shown. The level (0/−2) takes more than one electron at once, but there the charge −1 lies 0.01 eV higher with its hole self-trapped (and its self-interaction taken out), so near that a negative U isn't shown.", "At a charge of −2, it has 4 Bi at 2.35 to 2.53 Å and 2 O at 2.83 Å. At a charge of 0, it has 2 Bi at 2.18 Å. At a charge of +2, it has 1 O at 1.42 Å.", "From its element at 0 K, whatever else that would form, it costs 1.10 eV less.", "The following capture's numbers are only for information, and aren't settled, since one of its two states is never stable. At a charge of −1 the defect can capture an electron from the conduction-band bottom, which frees 1.92 eV. The atoms then move, by 3.9 amu^½ Å in mass-weighted distance, and give 0.88 eV to phonons, so the emission peaks at 1.04 eV. Of that relaxation, 0.29 eV is the correction for the cell's size, mostly for the ions' polarisation beyond it. The motion and its forces are only those within the cell. By the forces that set off that motion, the phonons' mean energy is 52 meV, and so the Huang–Rhys factor is 17. That makes the band 0.50 eV wide at half its height in the cold, and 0.58 eV at 300 K. The two states' parabolas cross 0.30 eV up, which is the classical barrier to capture without light. Any error in HSE06's gap passes into these energies. This capture is at the level (−1/−2), 1.36 eV above the valence-band top and 1.92 eV below the conduction-band bottom. That isn't among the levels above, since the state at a charge of −1 misses being stable by 0.01 eV where it comes nearest. In that state the hole traps itself. 31% of its orbital is on one O, with 20% on one Bi and 20% in all on two more O nearby. The first O's 4 bonds to Bi, of 2.35 to 2.53 Å, change by between −0.31 and +0.29 Å. The O moves 0.37 Å relative to those neighbours.", "With the Fermi level at the valence-band top, the formation energy is 3.21 eV at a charge of −1. By these runs that charge is never stable.", "O₂ is taken as no richer than at 1000 K and 1 bar, and all else is at 0 K. With the Fermi level less than 0.99 eV below the conduction-band bottom its energy is below zero, so it would form until it had pushed the Fermi level back.", "Another form of this crystal is 3 meV per atom lower, so this one may be unstable to a distortion that this supercell can't hold.", "The remaining notes are on the crystal's structure and ground state.", "Without spin–orbit coupling, a wide gap in r²SCAN of an oxide of Bi is typically within about 10% of the measured edge of absorption."]}, "run_times": {"this_property": ["Our DFT code, r²SCAN single point, 8 runs: from 14 s (20 atoms, 24 k-points) to 2.0 min (81 atoms, 1 k-point, spin-polarised, charged cell) on 4 vCPUs, summing to 10 min.", "Our DFT code, HSE06 single point (20 atoms, 24 k-points): 51 s on 16 vCPUs (AMD EPYC).", "Our DFT code, r²SCAN single point with band energies, 2 runs (20 atoms, 64 k-points): 18 s (bands at 4 k-points) and 52 s (bands at 14 k-points) on 4 vCPUs.", "Our DFT code, r²SCAN DFPT Γ-point phonons, permittivity and Born charges with their ground state (20 atoms, 48 k-points, further k-points of its own for the field's response): 1.7 min on 16 vCPUs (AMD EPYC).", "Our DFT code, r²SCAN DFPT Γ-point phonons with their ground state (20 atoms, 168 k-points): 2.4 min on 16 vCPUs (AMD EPYC).", "pydefect, finite-size charge corrections, 29 runs: 2 to 6 s each on 4 vCPUs, summing to 81 s.", "Its runs, timed or not, include those on the perfect crystal, and any on an element, but not those behind its hull of competing phases."]}}